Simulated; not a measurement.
{"material": "amorphous Si₃N₄ on monolayer MoS₂", "family": "amorphous insulators on monolayer channels", "design": {"channel": "MoS2", "host": "Si", "guest": null, "share": 0.3, "nitrogen": 1}, "what": "one periodic stack of amorphous Si₃N₄ and monolayer MoS₂, with two interfaces", "formula": "Mo12H8N88S24Si64", "method": "A stack is periodic, with one perfect trigonal prismatic sheet of 12 formula units between the two faces of a film of the insulator. The film was melted and quenched alone by the learned potential PET-MAD, with every mass set to 25 u, and four hydrogens on each face, which extra anions balance (two H₂O in an oxide). Restraints kept it within 21 Å, the anions apart, and each hydrogen on an anion near its face. That potential, with D3's dispersion, laid the sheet on the film and set the stack's height. Then r²SCAN+rVV10 relaxed its atoms for up to about eight steps at Γ, and r²SCAN at one other k-point lined up the sheet and the film's middle by the potentials at their atoms. The insulator's edges are medians over 4 cells of the glass alone, which PET-MAD quenched and r²SCAN relaxed. They are from PBE0 with 1/ε∞ of exact exchange, in one snapshot of PET-MAD's zero-point and 300 K vibrations. The sheet is cut from the 2H crystal, as r²SCAN+rVV10 relaxes that. Its edges are the free sheet's in HSE06, each moved as spin–orbit coupling moves r²SCAN's. The code is our DFT code, but for the crystal, the spin–orbit shifts and the glass's ε∞, which are VASP's.", "check_against_measurements": {"summary": "This method failed its check, against 20 barriers for holes by photoemission on MoS₂ and WS₂ of one or more layers. A change of insulator was 1.31 eV off (root mean square), where 0.5 was allowed and predicting no change gives 1.28. The values were 1.0 eV off, and the worst, one each of TiO₂ and ZnO, 2.5 eV. Three changes of channel on silica were 0.95 eV off, against 0.57. Six conduction edges by internal photoemission were from 0.4 eV too low to 1.4 eV too high. These figures are from before hydrogen was tethered to the anions in the melt. The channel's gap, which the barrier for electrons subtracts, is unchecked, as are the density, the permittivity and the bonds.", "properties": {}}, "caveats": ["The barriers rest on the dipoles of the film's faces, which the potential and the assumed amount of hydrogen set, and the standard errors leave that out. The potential feels no long-range field, and nothing keeps a film unpolarised. So a stack's barriers are for the film's middle, between faces whose own can differ by 2 eV. An insulator that is grown on a sheet may meet it quite differently, and its screening of the sheet's gap isn't included.", "A stack has a gap if r²SCAN gives it over 0.3 eV at its one k-point. The others are averaged in, and the mean is unsound if they are the majority.", "By our own rule, a cell is partly crystallised if its cations' strongest Bragg peak is over half a perfect crystal's. Glassy ones have 0.15 to 0.4 of it, and some lie between.", "The hybrid's gaps of these glasses can miss those of real films by about 2 eV either way. Silica's is 9.9 eV against a measured 8.9 (Afanas'ev and Stesmans, 2000).", "The quick quench leaves defects in some films, such as molecules of water, or silicon with under four anions."], "this_stack": {"electron_barrier_ev": 2.186, "hole_barrier_ev": 0.38, "r2scan_gap_at_one_k_point_ev": 0.018}, "mean_of_all_stacks": {"electron_barrier_ev": 1.684, "hole_barrier_ev": 0.883, "percent_with_a_gap": 62.5}, "partly_crystallised": false, "strongest_bragg_peak_of_the_cations": 0.188, "closest_pair_across_without_hydrogen": {"atoms": "S–Si", "angstrom": 2.56}, "hydrogens_on_no_anion": 0, "oxygens_with_two_or_more_hydrogens": 0, "silicons_with_under_four_anions": 4, "quench_ps": 14.1, "structure_from_learned_potential": {"lattice_angstrom": [[11.0, 0.0, 0.0], [-5.5, 9.526, 0.0], [0.0, 0.0, 26.744]], "sites_fractional": [["Mo", 0.154, 0.6275, 0.0577], ["S", 0.8218, 0.2938, 0.9989], ["S", 0.8216, 0.2961, 0.1152], ["Mo", 0.3221, 0.9617, 0.0575], ["S", 0.9886, 0.6278, 0.9983], ["S", 0.9852, 0.6262, 0.1143], ["Mo", 0.1556, 0.1282, 0.0571], ["S", 0.8204, 0.7945, 0.9993], ["S", 0.8233, 0.7954, 0.1159], ["Mo", 0.3194, 0.4603, 0.0585], ["S", 0.9885, 0.1281, 0.9992], ["S", 0.9902, 0.1292, 0.1151], ["Mo", 0.4893, 0.7957, 0.058], ["S", 0.1547, 0.461, 0.9996], ["S", 0.1523, 0.4611, 0.116], ["Mo", 0.4883, 0.2953, 0.0576], ["S", 0.1559, 0.9619, 0.9988], ["S", 0.1545, 0.9604, 0.1143], ["Mo", 0.656, 0.6285, 0.0582], ["S", 0.3221, 0.2963, 0.9995], ["S", 0.3213, 0.2936, 0.1159], ["Mo", 0.8223, 0.9615, 0.0576], ["S", 0.4866, 0.6264, 0.0018], ["S", 0.4887, 0.6287, 0.1163], ["Mo", 0.6553, 0.1287, 0.0575], ["S", 0.3225, 0.7947, 0.9995], ["S", 0.323, 0.7957, 0.1153], ["Mo", 0.8206, 0.4608, 0.0563], ["S", 0.4888, 0.1291, 0.9994], ["S", 0.4884, 0.1289, 0.1158], ["Mo", 0.9877, 0.7938, 0.0569], ["S", 0.6536, 0.4623, 0.9991], ["S", 0.6558, 0.4614, 0.1156], ["Mo", 0.9882, 0.2948, 0.0574], ["S", 0.6553, 0.9618, 0.9997], ["S", 0.6562, 0.9632, 0.1157], ["Si", 0.6915, 0.5217, 0.4568], ["Si", 0.6806, 0.1106, 0.3457], ["Si", 0.7268, 0.4225, 0.6958], ["Si", 0.4498, 0.7148, 0.4698], ["N", 0.0999, 0.5839, 0.7495], ["N", 0.3136, 0.905, 0.2581], ["Si", 0.905, 0.9669, 0.7992], ["N", 0.4107, 0.0218, 0.6662], ["N", 0.0316, 0.5056, 0.2875], ["N", 0.2231, 0.9312, 0.457], ["Si", 0.8406, 0.9575, 0.2894], ["N", 0.7722, 0.8345, 0.5641], ["N", 0.2241, 0.1438, 0.5069], ["Si", 0.6471, 0.6601, 0.5465], ["Si", 0.3177, 0.3049, 0.4731], ["Si", 0.8573, 0.9679, 0.607], ["N", 0.9488, 0.2675, 0.7162], ["Si", 0.2189, 0.1353, 0.7677], ["Si", 0.1742, 0.4051, 0.5473], ["Si", 0.2265, 0.891, 0.7874], ["Si", 0.9894, 0.2193, 0.7775], ["Si", 0.0319, 0.4862, 0.5916], ["Si", 0.4007, 0.5939, 0.3594], ["Si", 0.069, 0.9317, 0.3257], ["Si", 0.6944, 0.2908, 0.3995], ["N", 0.5044, 0.4062, 0.4587], ["Si", 0.2106, 0.4288, 0.4293], ["N", 0.5346, 0.6697, 0.5088], ["N", 0.0579, 0.8449, 0.5412], ["N", 0.2478, 0.0046, 0.3397], ["N", 0.3651, 0.5023, 0.6673], ["N", 0.8713, 0.8696, 0.7455], ["Si", 0.1378, 0.8727, 0.598], ["Si", 0.0159, 0.8899, 0.7055], ["N", 0.556, 0.3117, 0.3757], ["Si", 0.4961, 0.4288, 0.8154], ["Si", 0.1945, 0.9059, 0.3936], ["N", 0.9929, 0.5936, 0.3672], ["N", 0.6091, 0.7176, 0.6934], ["N", 0.02, 0.8685, 0.3843], ["Si", 0.3989, 0.0444, 0.3034], ["N", 0.895, 0.9205, 0.6595], ["N", 0.34, 0.3281, 0.7673], ["N", 0.2383, 0.5096, 0.329], ["Si", 0.9607, 0.5217, 0.4264], ["Si", 0.5437, 0.128, 0.7063], ["N", 0.3848, 0.2784, 0.6531], ["N", 0.2066, 0.5529, 0.5776], ["Si", 0.2788, 0.6876, 0.7541], ["N", 0.0613, 0.4365, 0.4103], ["Si", 0.0673, 0.1233, 0.2495], ["N", 0.3572, 0.5884, 0.7686], ["N", 0.3566, 0.5917, 0.4215], ["N", 0.2758, 0.3105, 0.4098], ["N", 0.7507, 0.5217, 0.3072], ["N", 0.4976, 0.206, 0.2782], ["N", 0.0677, 0.812, 0.7586], ["Si", 0.4343, 0.3404, 0.7118], ["Si", 0.9523, 0.6253, 0.6375], ["Si", 0.1394, 0.8746, 0.2379], ["Si", 0.4543, 0.3802, 0.3941], ["N", 0.8425, 0.4582, 0.7445], ["Si", 0.626, 0.3293, 0.3135], ["N", 0.7483, 0.7848, 0.3184], ["N", 0.5635, 0.5501, 0.6007], ["N", 0.9862, 0.0769, 0.561], ["N", 0.7884, 0.5662, 0.6554], ["N", 0.814, 0.3161, 0.848], ["N", 0.9507, 0.9169, 0.4716], ["N", 0.2611, 0.7873, 0.3987], ["Si", 0.3001, 0.101, 0.6603], ["Si", 0.6641, 0.7486, 0.837], ["N", 0.6123, 0.8317, 0.7907], ["N", 0.3128, 0.8112, 0.7972], ["N", 0.3602, 0.7527, 0.6962], ["N", 0.4923, 0.768, 0.348], ["Si", 0.6428, 0.5857, 0.66], ["N", 0.1657, 0.0466, 0.2285], ["N", 0.9916, 0.4922, 0.6542], ["N", 0.5278, 0.8811, 0.44], ["N", 0.5646, 0.695, 0.8903], ["N", 0.7136, 0.1448, 0.4114], ["Si", 0.9441, 0.6683, 0.5234], ["N", 0.0181, 0.7851, 0.2856], ["Si", 0.12, 0.9668, 0.4922], ["N", 0.6978, 0.2491, 0.6774], ["Si", 0.6935, 0.617, 0.343], ["N", 0.6039, 0.6003, 0.7984], ["N", 0.2458, 0.3236, 0.5815], ["N", 0.7353, 0.009, 0.3181], ["Si", 0.672, 0.0026, 0.7716], ["Si", 0.1738, 0.1513, 0.567], ["N", 0.7491, 0.6512, 0.4081], ["Si", 0.8645, 0.9497, 0.5164], ["N", 0.5835, 0.3349, 0.8205], ["Si", 0.9805, 0.632, 0.7747], ["N", 0.1258, 0.7548, 0.1952], ["N", 0.9911, 0.339, 0.5558], ["Si", 0.9403, 0.6018, 0.3066], ["Si", 0.8699, 0.8343, 0.4165], ["Si", 0.2664, 0.4292, 0.7995], ["N", 0.3232, 0.7412, 0.5024], ["N", 0.8878, 0.5942, 0.8275], ["N", 0.2079, 0.049, 0.6057], ["N", 0.1387, 0.3097, 0.2427], ["N", 0.8927, 0.0185, 0.2299], ["Si", 0.6696, 0.857, 0.3536], ["N", 0.9641, 0.5901, 0.5753], ["Si", 0.2167, 0.7702, 0.4635], ["N", 0.8114, 0.103, 0.615], ["N", 0.7826, 0.4265, 0.441], ["Si", 0.2624, 0.7591, 0.2228], ["N", 0.4967, 0.0114, 0.3471], ["N", 0.2789, 0.613, 0.2284], ["Si", 0.703, 0.0085, 0.445], ["N", 0.1781, 0.0549, 0.7088], ["N", 0.3022, 0.0642, 0.8047], ["Si", 0.3933, 0.5585, 0.8979], ["N", 0.5074, 0.5202, 0.3515], ["N", 0.5736, 0.0845, 0.7689], ["N", 0.3706, 0.4353, 0.8526], ["Si", 0.9868, 0.4412, 0.7158], ["Si", 0.1663, 0.4733, 0.2681], ["N", 0.2201, 0.3867, 0.4899], ["Si", 0.3746, 0.8594, 0.6463], ["N", 0.7653, 0.912, 0.4094], ["N", 0.7945, 0.0582, 0.5027], ["N", 0.4672, 0.2124, 0.7322], ["Si", 0.7753, 0.425, 0.8169], ["Si", 0.3213, 0.726, 0.5663], ["Si", 0.4367, 0.8646, 0.384], ["Si", 0.5345, 0.6743, 0.7589], ["Si", 0.8804, 0.1663, 0.5555], ["N", 0.7461, 0.2845, 0.3362], ["N", 0.26, 0.8222, 0.5973], ["N", 0.5993, 0.4687, 0.7089], ["N", 0.4595, 0.784, 0.6104], ["Si", 0.7676, 0.8844, 0.702], ["N", 0.0984, 0.3685, 0.8052], ["Si", 0.0891, 0.5142, 0.3505], ["N", 0.0488, 0.7976, 0.6538], ["N", 0.0673, 0.1114, 0.7908], ["N", 0.8396, 0.8519, 0.8487], ["N", 0.0355, 0.6452, 0.4731], ["N", 0.8326, 0.08, 0.8002], ["Si", 0.4365, 0.6752, 0.6612], ["Si", 0.3859, 0.4154, 0.6205], ["N", 0.0145, 0.0449, 0.3081], ["Si", 0.8016, 0.1647, 0.6756], ["Si", 0.4851, 0.1672, 0.7916], ["N", 0.7641, 0.6117, 0.5126], ["N", 0.7081, 0.004, 0.7071], ["H", 0.3696, 0.6186, 0.2173], ["H", 0.1595, 0.3293, 0.2053], ["H", 0.2688, 0.1131, 0.2203], ["H", 0.8385, 0.0311, 0.2021], ["H", 0.7567, 0.2109, 0.85], ["H", 0.8829, 0.7885, 0.8531], ["H", 0.9178, 0.3493, 0.8517], ["H", 0.5979, 0.7684, 0.9178]]}, "structure_after_r2scan": {"lattice_angstrom": [[11.0, 0.0, 0.0], [-5.5, 9.526, 0.0], [0.0, 0.0, 26.744]], "sites_fractional": [["Mo", 0.1459, 0.5776, 0.048], ["S", 0.8122, 0.2439, 0.9895], ["S", 0.8123, 0.2439, 0.1066], ["Mo", 0.3126, 0.9112, 0.048], ["S", 0.9795, 0.5775, 0.9894], ["S", 0.9795, 0.5774, 0.1065], ["Mo", 0.1457, 0.0772, 0.0475], ["S", 0.8132, 0.7438, 0.9898], ["S", 0.8137, 0.7442, 0.1069], ["Mo", 0.3104, 0.4093, 0.0484], ["S", 0.9785, 0.077, 0.9894], ["S", 0.98, 0.0776, 0.1062], ["Mo", 0.4784, 0.743, 0.0471], ["S", 0.1452, 0.4105, 0.9894], ["S", 0.1446, 0.4104, 0.1067], ["Mo", 0.4796, 0.2449, 0.0483], ["S", 0.1458, 0.9105, 0.9892], ["S", 0.1464, 0.9116, 0.1058], ["Mo", 0.6471, 0.5771, 0.0487], ["S", 0.3126, 0.2438, 0.9896], ["S", 0.3116, 0.2431, 0.1067], ["Mo", 0.813, 0.9102, 0.0481], ["S", 0.4756, 0.5711, 0.9906], ["S", 0.4785, 0.5773, 0.1065], ["Mo", 0.6455, 0.078, 0.0481], ["S", 0.3116, 0.744, 0.989], ["S", 0.3142, 0.7451, 0.106], ["Mo", 0.8134, 0.4108, 0.0479], ["S", 0.4794, 0.0789, 0.9896], ["S", 0.479, 0.0778, 0.1066], ["Mo", 0.9801, 0.744, 0.0482], ["S", 0.6467, 0.4109, 0.9896], ["S", 0.6472, 0.4109, 0.1068], ["Mo", 0.9785, 0.2437, 0.0481], ["S", 0.6474, 0.912, 0.9898], ["S", 0.645, 0.9101, 0.1061], ["Si", 0.6959, 0.5333, 0.4581], ["Si", 0.6822, 0.119, 0.3466], ["Si", 0.7293, 0.4366, 0.6991], ["Si", 0.4503, 0.7247, 0.4711], ["N", 0.1023, 0.5927, 0.7546], ["N", 0.3163, 0.9141, 0.2578], ["Si", 0.9091, 0.9845, 0.8023], ["N", 0.4117, 0.0343, 0.6694], ["N", 0.0344, 0.5141, 0.2882], ["N", 0.2246, 0.9421, 0.4578], ["Si", 0.842, 0.9662, 0.2897], ["N", 0.7729, 0.8446, 0.5652], ["N", 0.2276, 0.1546, 0.5093], ["Si", 0.6512, 0.6695, 0.5484], ["Si", 0.3192, 0.3143, 0.4754], ["Si", 0.856, 0.9775, 0.609], ["N", 0.9518, 0.2822, 0.7189], ["Si", 0.2225, 0.1496, 0.7706], ["Si", 0.1764, 0.4167, 0.5495], ["Si", 0.2267, 0.9033, 0.7908], ["Si", 0.9919, 0.2352, 0.7795], ["Si", 0.0351, 0.4989, 0.5942], ["Si", 0.4021, 0.6029, 0.3606], ["Si", 0.0693, 0.9365, 0.3256], ["Si", 0.6981, 0.3, 0.4009], ["N", 0.508, 0.4172, 0.4601], ["Si", 0.2116, 0.4378, 0.4311], ["N", 0.5391, 0.6785, 0.5089], ["N", 0.0613, 0.8564, 0.543], ["N", 0.2481, 0.0089, 0.34], ["N", 0.369, 0.5136, 0.6709], ["N", 0.8782, 0.8898, 0.748], ["Si", 0.1409, 0.8853, 0.6001], ["Si", 0.018, 0.9036, 0.7076], ["N", 0.5578, 0.321, 0.3771], ["Si", 0.4991, 0.4439, 0.8196], ["Si", 0.1944, 0.9142, 0.3947], ["N", 0.9937, 0.6011, 0.3677], ["N", 0.6107, 0.7305, 0.6972], ["N", 0.0215, 0.8795, 0.3849], ["Si", 0.3974, 0.0481, 0.3045], ["N", 0.8925, 0.9275, 0.6613], ["N", 0.3439, 0.3437, 0.7717], ["N", 0.2394, 0.5168, 0.3305], ["Si", 0.9639, 0.5326, 0.4277], ["Si", 0.5445, 0.1421, 0.7093], ["N", 0.3875, 0.2912, 0.6561], ["N", 0.2095, 0.5653, 0.5795], ["Si", 0.2815, 0.7014, 0.7576], ["N", 0.0637, 0.447, 0.4118], ["Si", 0.0677, 0.1283, 0.2482], ["N", 0.3606, 0.6027, 0.7721], ["N", 0.3577, 0.6017, 0.4231], ["N", 0.2786, 0.3212, 0.412], ["N", 0.7516, 0.5307, 0.308], ["N", 0.4935, 0.2167, 0.2821], ["N", 0.0679, 0.8212, 0.7614], ["Si", 0.436, 0.3563, 0.7146], ["Si", 0.9547, 0.6387, 0.6401], ["Si", 0.1388, 0.8791, 0.2359], ["Si", 0.4563, 0.3907, 0.3956], ["N", 0.8467, 0.4739, 0.7474], ["Si", 0.6303, 0.3423, 0.315], ["N", 0.7506, 0.7942, 0.3192], ["N", 0.5661, 0.5629, 0.6032], ["N", 0.987, 0.0876, 0.5632], ["N", 0.7915, 0.5805, 0.6586], ["N", 0.8121, 0.3267, 0.8532], ["N", 0.954, 0.9287, 0.4729], ["N", 0.2629, 0.7972, 0.4002], ["Si", 0.3019, 0.114, 0.6631], ["Si", 0.6675, 0.768, 0.8401], ["N", 0.6173, 0.8478, 0.7928], ["N", 0.3133, 0.8241, 0.8008], ["N", 0.3603, 0.7647, 0.6995], ["N", 0.4943, 0.7769, 0.3493], ["Si", 0.645, 0.5993, 0.663], ["N", 0.1615, 0.0485, 0.2247], ["N", 0.9964, 0.5076, 0.6569], ["N", 0.5301, 0.8916, 0.4415], ["N", 0.5651, 0.7205, 0.8925], ["N", 0.7153, 0.1538, 0.4123], ["Si", 0.9478, 0.6797, 0.5252], ["N", 0.0201, 0.7914, 0.2849], ["Si", 0.1228, 0.9779, 0.4939], ["N", 0.6997, 0.2633, 0.6809], ["Si", 0.6955, 0.6269, 0.3444], ["N", 0.6065, 0.6161, 0.803], ["N", 0.2481, 0.3356, 0.5839], ["N", 0.7383, 0.0182, 0.3194], ["Si", 0.675, 0.0188, 0.7742], ["Si", 0.1759, 0.1629, 0.5694], ["N", 0.7526, 0.6615, 0.4091], ["Si", 0.8674, 0.9609, 0.5178], ["N", 0.5844, 0.3482, 0.8247], ["Si", 0.9815, 0.6418, 0.7787], ["N", 0.1277, 0.7556, 0.1944], ["N", 0.9933, 0.3511, 0.5581], ["Si", 0.9425, 0.6099, 0.3069], ["Si", 0.8726, 0.8448, 0.4179], ["Si", 0.2713, 0.4447, 0.8031], ["N", 0.3269, 0.7536, 0.5045], ["N", 0.89, 0.6057, 0.832], ["N", 0.2096, 0.0614, 0.6084], ["N", 0.1417, 0.3161, 0.2431], ["N", 0.8906, 0.028, 0.2303], ["Si", 0.6718, 0.8657, 0.3549], ["N", 0.9664, 0.6021, 0.5779], ["Si", 0.2192, 0.7814, 0.4652], ["N", 0.813, 0.1152, 0.6174], ["N", 0.7853, 0.4368, 0.442], ["Si", 0.262, 0.762, 0.2249], ["N", 0.4987, 0.0195, 0.3476], ["N", 0.2836, 0.6193, 0.23], ["Si", 0.7061, 0.0189, 0.4464], ["N", 0.1797, 0.0679, 0.7118], ["N", 0.3028, 0.0768, 0.8082], ["Si", 0.3984, 0.5796, 0.901], ["N", 0.5094, 0.5298, 0.3532], ["N", 0.5756, 0.0999, 0.7719], ["N", 0.3733, 0.4516, 0.8575], ["Si", 0.9896, 0.4554, 0.7184], ["Si", 0.168, 0.4792, 0.2691], ["N", 0.2215, 0.3967, 0.492], ["Si", 0.3757, 0.8719, 0.6492], ["N", 0.767, 0.9216, 0.4108], ["N", 0.7978, 0.0699, 0.5041], ["N", 0.4669, 0.2262, 0.7357], ["Si", 0.7758, 0.437, 0.822], ["Si", 0.3245, 0.7392, 0.5689], ["Si", 0.4381, 0.8734, 0.3851], ["Si", 0.5381, 0.6885, 0.7622], ["Si", 0.8828, 0.1778, 0.5577], ["N", 0.7466, 0.2929, 0.3371], ["N", 0.264, 0.8361, 0.5994], ["N", 0.6019, 0.4832, 0.712], ["N", 0.4609, 0.7951, 0.6138], ["Si", 0.7689, 0.8978, 0.7049], ["N", 0.1021, 0.3819, 0.8096], ["Si", 0.0899, 0.5213, 0.3516], ["N", 0.0523, 0.8114, 0.6564], ["N", 0.0718, 0.1295, 0.7934], ["N", 0.8432, 0.8707, 0.8523], ["N", 0.0384, 0.6564, 0.4746], ["N", 0.8361, 0.0967, 0.8028], ["Si", 0.438, 0.6871, 0.6649], ["Si", 0.3882, 0.4272, 0.6232], ["N", 0.0174, 0.0507, 0.3067], ["Si", 0.8037, 0.1786, 0.6781], ["Si", 0.4856, 0.1807, 0.7949], ["N", 0.7677, 0.6224, 0.5141], ["N", 0.7113, 0.0188, 0.7099], ["H", 0.3807, 0.6315, 0.2252], ["H", 0.167, 0.3397, 0.2061], ["H", 0.2628, 0.114, 0.2141], ["H", 0.8359, 0.0391, 0.2022], ["H", 0.7531, 0.2216, 0.8549], ["H", 0.8868, 0.808, 0.8577], ["H", 0.9151, 0.3575, 0.8575], ["H", 0.599, 0.7918, 0.9213]]}, "definitions": "The barrier for holes is the channel's valence edge less the insulator's, and that for electrons is the insulator's conduction edge less the channel's. By our own rule, the glass's valence edge passes over one filled level for every 20 anions, which in oxides usually puts it 0.2 to 0.7 eV under the highest, and with nitrogen can put it further. Its conduction edge passes over up to as many empty levels that are spread over fewer than ten atoms.", "run_times": ["r²SCAN and HSE06 on the channel in our DFT code, 2 runs (3 to 12 atoms): 8 to 30 s each on 16 vCPUs (AMD EPYC, Intel Xeon).", "melt, quench and vibrations of the glass with PET-MAD, 6 runs (133 atoms): 1,193 to 2,616 s each on 4 vCPUs (AMD EPYC, Intel Xeon).", "r²SCAN relaxation of the glass in our DFT code, 4 runs (133 atoms): 79 to 290 s each on 16 vCPUs (AMD EPYC, Intel Xeon).", "levels of the glass in our DFT code, once with HSE06 and twice with dielectric-dependent PBE0, 4 runs (133 atoms): 159 to 554 s each on 16 vCPUs (AMD EPYC).", "r²SCAN relaxation of the glass in our DFT code, with no result, 2 runs: 426 to 489 s each on 16 vCPUs (AMD EPYC, Intel Xeon).", "melt and quench of the film with PET-MAD, 16 runs (160 atoms): 2,621 to 3,256 s each on 4 vCPUs (AMD EPYC).", "relaxation of the sheet on the film with PET-MAD and D3, 16 runs (196 atoms): 374 to 828 s each on 4 vCPUs (AMD EPYC, Intel Xeon).", "r²SCAN+rVV10 relaxation of the stack in our DFT code, 16 runs (196 atoms): 67 to 146 s each on 16 vCPUs (AMD EPYC)."]}